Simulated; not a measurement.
{"property": "binding of a point defect to a dislocation", "host": "InP", "host_structure": "zinc-blende", "dislocation": "90° Shockley partial", "burgers_vector": "1/6⟨112⟩, 2.41 Å long", "line": "⟨110⟩", "glide_plane": "{111}", "core": "P core", "form": "glide set, with the double-period reconstruction", "defect": "Sn in place of In", "series": ["Substitutes for In, and its vacancy, at the 90° Shockley partial (P core; double period) in InP, by defect", "Sn in place of In at the dislocations of InP, by dislocation"], "definition": "The defect's energy in the perfect crystal less that at its best place found at the core, each over the same cell without it, so that a positive value means attraction. The defect is defined by the atoms added and removed, and may take any shape. The main value has the Fermi level at the middle of each method's own gap, and on each side the charge that HSE06 makes stable there, among those found. The cores' own bands keep their filling.", "cell": "A periodic cell of 576 atoms, 16.7 Å long along the line, has two straight dislocations of opposite sign, joined by a ribbon of intrinsic stacking fault. Each lies 20 Å from the nearest other, and the cell was strained to cancel its mean stress, except along the line. The two cores are chemically unlike, and can carry opposite charges, which shifts each one's electrostatic potential. One dislocation takes the defect.", "method": "Plane-wave PAW DFT in our DFT code, at 0 K, with no vibrations or spin–orbit coupling. Every run has a cutoff of 330 eV (the middle of its fade, and below the program's default for many elements) and Gaussian smearing of 0.01 eV. r²SCAN relaxed the structures, at its own lattice. The values in HSE06 and a dielectric-dependent r²SCAN hybrid (10.3% exact exchange, which is 1/ε∞ in r²SCAN) are single points on those. Each supercell's energy follows our DFT code's search for lower electronic states, magnetic ones included. The reference is a perfect supercell of 576 atoms with the same length along the line. Forces are under 0.02 eV/Å, at the k-point (¼, ¼, ¼). Charged cells have Kumagai and Oba's correction, with r²SCAN's static permittivity (a mean of 12.7), and the two cells are aligned by the potential at the atoms farthest from the cores. A charge counts only where our own test finds its carriers bound to the defect, and not spread through the cell or along a core. A carrier that only a hybrid's own relaxation would trap is missed.", "search": "At the core the learned potential PET-MAD made 65 relaxations, from unlike sites and from random leaps. At each charge of the main search another learned potential relaxed 45 starts. DFT relaxed 39 structures: the lowest of those and some sites picked for their strain or bonding, and at other charges its own lowest and some with a bond opened, and some for their likeness to the crystal's best, and some from forms that were found for like defects or in other cells. The perfect crystal was searched likewise, with 3 in DFT.", "known_errors": "This kind of calculation missed its small check against measurements. In Si, r²SCAN binds neutral O 44% and neutral B 90% more strongly than measured, and neutral Au 53% more weakly, though measurements average over sites. A weaker check of sites, mostly against images of nitride alloys, passed with 9 of 10: in eight cases in GaN, AlN and diamond (four from one experiment) r²SCAN puts the solute on the observed side of the core, as its size alone would, and in GaN it picks the dislocation that gathers more Al, but not the one that gathers more Mg. Binding energies in other hosts, and the charge levels, are unchecked. In 15 repeats, a cell with 1.8 times the atoms changed r²SCAN's binding by 0.025 eV (3%) on average, and by up to 0.08 eV (20%) for a charged dopant in GaAs. In 5, a longer line changed it by 0.016 eV (1%) on average. In 29 random cases, two searches from different seeds, one twice as wide and neither with exchanges of atoms, gave main values within 0.05 eV in 25. For a vacancy and an interstitial in SiC they differed by 0.6 and 0.7 eV (19 and 66%). In 6 cases the energy at some charge differed by over 0.1 eV, so the other charges and the levels are less sure. On 67 bindings in 14 semiconductors, r²SCAN in VASP differed by 0.024 eV (2%) on average, and at most by 0.18 eV (43%), for Cu in InP. That leaves out five in which VASP ended in another spin state, and those in which it gave no value. In 58 tests of r²SCAN, PBEsol and RPBE on small cells, these settings gave forces within 0.5% of those at 600 eV with the default cores.", "doubts": ["A charged defect's binding here includes the electrostatic potential of a charged line, which depends on the distance to the other core, and in a real crystal on its screening.", "Some of these results are doubtful; see the notes after them."], "charge": {"at_the_core": 1, "in_the_perfect_crystal": 1}, "binding_energy_eV": {"r²SCAN": -0.01, "HSE06": -0.01, "dielectric-dependent r²SCAN hybrid": -0.02}, "agreement": "At least one is within 0.03 eV of zero, so the sign is unsure. They span 0.01 eV, or 75% of their mean size.", "by_charge": {"+1": {"r²SCAN at the core": "4 P at 2.50–2.52 Å, 0.0 μB", "r²SCAN in the perfect crystal": "4 P at 2.54 Å, 0.0 μB", "binding_eV": {"r²SCAN": -0.01, "HSE06": -0.01}}, "0": {"r²SCAN at the core": "4 P at 2.53–2.69 Å, 1.0 μB", "r²SCAN in the perfect crystal": "leaves electrons in a band"}, "−1": {"r²SCAN at the core": "4 P at 2.52–2.60 Å, 0.0 μB", "r²SCAN in the perfect crystal": "leaves electrons in a band"}, "−2": {"r²SCAN at the core": "4 P at 2.49–2.59 Å, 1.0 μB, and metastable, as freeing carriers to a band gains 0.14 eV", "r²SCAN in the perfect crystal": "not calculated"}, "−3": {"r²SCAN at the core": "5 P at 2.72–3.25 Å, 0.0 μB", "r²SCAN in the perfect crystal": "not calculated"}}, "charge_levels": {"about": "Transitions between the charges that count, in eV above the perfect crystal's valence edge, so with no shallow, hydrogen-like ones. HSE06 has only the charges that r²SCAN makes stable, or nearly so, in or near its gap, at the core or in the crystal. The core's are given only within the window in which the clean core stays neutral, as judged by the clean array's bands and by opening a bond to trap two carriers. Here it's narrowed by a deeper trap, which separate runs found by relaxing a guest's charged form without the guest.", "r²SCAN": {"crystal's_gap": 1.03, "in_the_perfect_crystal": "none found", "window": [0.49, 0.97], "at_the_core": {"+1/−1": 0.68, "−1/−3": 0.83}, "binding_eV_with_the_Fermi_level_at_the_window's_ends": [-0.01, 0.84]}, "HSE06": {"crystal's_gap": 1.36, "in_the_perfect_crystal": "none found", "window": [0.55, 1.23], "at_the_core": {"+1/−1": 0.94, "−1/−3": 1.1}, "binding_eV_with_the_Fermi_level_at_the_window's_ends": [-0.01, 0.83]}}, "by_place": {"about": "r²SCAN's binding at each unlike place that it relaxed, with the charge +1 there and in the perfect crystal. It leaves out 1 where the defect didn't hold that charge or the other dislocation changed, which may be lower.", "columns": ["x from the core's middle (Å)", "y", "the clean site's volume (% over the crystal's)", "nearest atoms", "binding (eV)"], "rows": [[-11.9, -9.3, 0.0, "4 P at 2.54 Å", 0.01, "between the dislocations"], [-2.3, -6.1, -3.4, "4 P at 2.50–2.52 Å", -0.01], [-3.4, -2.6, -3.3, "4 P at 2.49–2.57 Å", -0.12], [-0.1, -2.6, -0.1, "4 P at 2.47–2.65 Å", -0.21], [4.4, 0.9, -2.0, "4 P at 2.52–2.57 Å", -0.21], [2.6, 4.3, 1.3, "4 P at 2.55–2.58 Å", -0.25], [-1.1, 4.3, 4.2, "4 P at 2.56–2.58 Å", -0.32], [4.1, 0.9, 6.3, "4 P at 2.51–2.71 Å", -0.41], [-0.6, 0.9, 4.4, "4 P at 2.54–2.69 Å", -0.45]]}, "structures_in_r²SCAN": {"about": "Of the main states. Atoms are given in Å from the guest, with z along the line, and at the core y normal to {111}. The crystal's nearest neighbours are 2.56 Å apart. A Löwdin charge depends on its basis, and suits only a comparison of the two places.", "clean_core": {"period_ang": 8.35, "in_8.35_ang_of_line": {"rings_of_3_4_5_or_7_atoms": {"5": 4, "7": 8}, "atoms_without_their_four_usual_neighbours": {"P bonded to 3 In and 1 P": 4}}, "shortest_and_longest_bonds_ang": {"In–P": [2.49, 2.71], "P–P": [2.24, 2.24]}, "least_and_greatest_bond_angle_deg": [92, 133]}, "at_the_core": {"ang_from_the_core's_middle": 6.5, "side": "the extra half-plane's (compressed)", "clean_site's_Voronoi_volume_percent_over_the_crystal's": -3.4, "clean_site's_neighbours": {"P": 4}, "electron's_potential_energy_at_the_clean_site_over_the_far_atoms'_eV": -0.03, "nearest_atoms": "4 P at 2.50–2.52 Å", "ang_off_its_site": 0.02, "host_atoms_that_moved_over_0.3_bonds": 0, "Lowdin_charge_e": 0.6, "moment_added_to_the_cell_muB": 0.0, "charge_correction_eV": 0.06, "atoms": ["Sn 0.00 0.00 0.00", "P -0.02 2.50 -0.02", "P -2.39 -0.76 -0.01", "P 1.18 -0.79 -2.08", "P 1.17 -0.77 2.10", "In 3.59 0.05 -1.95", "In -2.40 -3.33 -0.02", "In 1.19 -3.34 2.09", "In 1.19 -3.36 -2.09", "In -3.55 0.14 2.10", "In -3.54 0.16 -2.13", "In 2.30 3.45 0.30", "In -1.09 3.45 2.08", "In 0.02 0.15 -4.18", "In 3.60 0.05 2.17", "In 0.02 0.15 4.21", "In -1.05 3.53 -2.12"]}, "in_the_perfect_crystal": {"nearest_atoms": "4 P at 2.54 Å", "ang_off_its_site": 0.0, "host_atoms_that_moved_over_0.3_bonds": 0, "Lowdin_charge_e": 0.59, "moment_added_to_the_cell_muB": 0.0, "charge_correction_eV": 0.06, "atoms": ["Sn 0.00 0.00 0.00", "P -2.39 -0.85 0.00", "P 0.00 2.54 0.00", "P 1.20 -0.85 2.07", "P 1.20 -0.85 -2.07", "In -3.62 0.02 -2.12", "In 1.20 -3.44 -2.08", "In 3.64 0.02 -2.08", "In 3.64 0.02 2.08", "In 1.20 -3.44 2.08", "In -3.62 0.02 2.12", "In -1.22 3.41 2.12", "In -1.22 3.41 -2.12", "In -2.40 -3.44 0.00", "In 2.45 3.41 0.00", "In -0.02 0.02 4.20", "In -0.02 0.02 -4.20"]}}, "notes_on_the_results": {"doubts": ["The defect is hardly bound or is repelled, so the value is only that of the best place tried, 7 Å from the core's middle, and would tend to zero farther out."]}, "run_times": ["r²SCAN relaxation of the host alone in the dipole's cell, with a search for lower electronic states, in our DFT code (576 atoms): 53 s on one H100.", "a search of a defect's sites and shapes, with the learned potential PET-MAD, 2 runs (576 atoms): 217 to 239 s each on 16 vCPUs (AMD EPYC).", "r²SCAN relaxation of the defect in the dipole's cell, with a search for lower electronic states, in our DFT code, 39 runs (576 atoms): 49 to 640 s each on one H100.", "relaxations with a learned potential, and not DFT, 8 runs (576 atoms): 5 to 21 s each on one shared H100.", "r²SCAN relaxation of the host after the guest has left, in the dipole's cell, with a search for lower electronic states, in our DFT code, 6 runs (576 atoms): 71 to 487 s each on one H100.", "HSE06 single point of the defect in the dipole's cell, with a search for lower electronic states, in our DFT code, 3 runs (576 atoms): 121 to 129 s each on one H100.", "HSE06 single point of the host alone in the dipole's cell, with a search for lower electronic states, in our DFT code (576 atoms): 114 s on one H100.", "r²SCAN relaxation of carriers that the clean core traps, in the dipole's cell, with a search for lower electronic states, in our DFT code (576 atoms): 789 s on one H100.", "r²SCAN relaxation of carriers that the clean core traps, in the dipole's cell, with a search for lower electronic states, in our DFT code (576 atoms): 63 s on one H200.", "HSE06 single point of carriers that the clean core traps, in the dipole's cell, with a search for lower electronic states, in our DFT code (576 atoms): 121 s on one H100.", "dielectric-dependent r²SCAN hybrid single point of the defect in the dipole's cell, with a search for lower electronic states, in our DFT code (576 atoms): 155 s on one H100.", "dielectric-dependent r²SCAN hybrid single point of the host alone in the dipole's cell, with a search for lower electronic states, in our DFT code (576 atoms): 139 s on one H200.", "r²SCAN relaxation of the host alone in the perfect supercell, with a search for lower electronic states, in our DFT code (576 atoms): 46 s on one H100.", "r²SCAN relaxation of the defect in the perfect supercell, with a search for lower electronic states, in our DFT code, 3 runs (576 atoms): 51 to 76 s each on one H100.", "HSE06 single point of the defect in the perfect supercell, with a search for lower electronic states, in our DFT code (576 atoms): 124 s on one H100.", "HSE06 single point of the host alone in the perfect supercell, with a search for lower electronic states, in our DFT code (576 atoms): 111 s on one H200.", "dielectric-dependent r²SCAN hybrid single point of the defect in the perfect supercell, with a search for lower electronic states, in our DFT code (576 atoms): 165 s on one H100.", "dielectric-dependent r²SCAN hybrid single point of the host alone in the perfect supercell, with a search for lower electronic states, in our DFT code (576 atoms): 148 s on one H200."]}